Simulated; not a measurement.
{"material": "Cd(0001) on NaF(110) (rock salt structure)", "family": "metal films on oxides and halides", "design": {"metal": "Cd(0001)", "substrate": "NaF(110)"}, "interface": "Cd(0001) on NaF(110) (rock salt structure)", "metal_structure": "hcp", "model": "A clean film on a clean face, at 0 K. It is strained to a common cell with at least six of its atoms to a layer, and never to a smaller one or a multiple of that, even where the two lattices match, so it usually meets the face at many different sites. The work of adhesion is the work to part them, or twice the metal's surface energy if that is less. The contact angle follows from it by the Young–Dupré equation.", "method": "r²SCAN+rVV10 with PAW at 450 eV, in the DFT code. The learned potential PET-MAD searched for the face's reconstruction and the film's placing, and DFT relaxed the lowest that it found, with the ceramic's lower half held and the film's outer layers rigid. There is no dipole correction. Each material's crystal and surface energy, and an insulator's band edges, were calculated once beforehand, and aren't among this design's timed runs.", "check_against_measurements": {"summary": "The work of adhesion was compared with published wetting, mostly read at second hand (Harding 1970, Ogino 1973, Li 1992, Gladkikh 2015, and others). Nearly all is of liquid drops, whose works were divided by 0.78, the median ratio of the liquids' measured tensions to the calculated surface energies. On 46 pairs, changes were 0.73 J/m² off, against 0.84 for predicting none, but changes of substrate alone were no better than predicting none, and Fe, Co and Ni on silica came out about 1 J/m² too low. So the least change is supported only for a change of metal. A single contact angle, fitted to all pairs, does better, at 0.60. Pairs that reacted in the laboratory were left out, though some are allowed here, such as Ti on MgO. The angle was not scored, and the height and the barrier are unchecked. Three pairs that were found later, on Y₂O₃ and BaTiO₃, were missed by 0.4 to 0.6 J/m², and leave those figures nearly as they are. Only 16 of the listed crystals were compared, so the rest are unchecked, as are films of Sb, Bi and compounds.", "properties": {"work of adhesion": {"bar": "missed, with an error in a change of 0.73 J/m² where at most 0.45 was allowed, and 73% of signs right where 80% were needed", "least_change_taken_as_resolved": "0.8 J/m²"}}, "failed": {"a work of adhesion's change between two substrates": "an error in a change of 0.68 J/m², against a bar of 0.45 and 0.60 for predicting no change"}}, "work_of_adhesion_J_per_m2": 0.46, "work_to_part_J_per_m2": 0.46, "work_to_part_before_sides_relax_J_per_m2": 0.54, "work_to_part_by_PET_MAD_J_per_m2": 0.33, "given_back_as_sides_relax_J_per_m2": {"film": 0.06, "ceramic": 0.01}, "contact_angle_degrees": 90, "metal_surface_energy_J_per_m2": 0.46, "ceramic_surface_energy_mean_of_both_faces_J_per_m2": 0.83, "first_layer_above_highest_ceramic_atom_angstrom": 2.74, "first_layer_to_nearest_ceramic_atom": {"Cd–F": {"least_angstrom": 2.44, "mean_angstrom": 3.21, "film_atoms": 13, "film_atoms_near_the_least": 5, "near_means_within_angstrom": 0.35}, "Cd–Na": {"least_angstrom": 3.21, "mean_angstrom": 3.3, "film_atoms": 13, "film_atoms_near_the_least": 13, "near_means_within_angstrom": 0.35}}, "in_the_top_angstrom_of_a_cell_of_the_bare_face": "1 F and 1 Na", "area_angstrom2": 103.4, "film_principal_strains": [0.0359, 0.0059], "angle_as_laid_between_film_shortest_in_plane_bond_and_face_shortest_repeat_degrees": 6.7, "k_mesh": [3, 2, 1], "electron_barrier_with_HSE06_edges_eV": 3.23, "ceramic_HSE06_gap_on_its_mesh_eV": 8.73, "barrier_range_over_the_middle_atoms_eV": 0.2, "barrier_definition": "The bulk's HSE06 conduction edge, lined up on the electrostatic potential at the slab's middle atoms, less the slab's r²SCAN+rVV10 Fermi level. The range is the span of those atoms' line-ups. That span is between single sites of a thin, relaxed slab, and isn't the mean's error. In 173 test designs the innermost atoms alone moved the mean by at most about 0.25 eV.", "bulk_HSE06_and_r2SCAN_edges_seconds_on_16_CPUs": 4, "structure_relaxed_by_PET_MAD": {"cell_angstrom": [[-6.464, 4.571, 0.0], [-9.696, -9.141, 0.0], [0.0, 0.0, 30.26]], "elements": ["F", "F", "F", "F", "F", "F", "F", "Na", "Na", "Na", "Na", "Na", "Na", "Na", "F", "F", "F", "F", "F", "F", "F", "Na", "Na", "Na", "Na", "Na", "Na", "Na", "F", "F", "F", "F", "F", "F", "F", "Na", "Na", "Na", "Na", "Na", "Na", "Na", "F", "F", "F", "F", "F", "F", "F", "Na", "Na", "Na", "Na", "Na", "Na", "Na", "F", "F", "F", "F", "F", "F", "F", "Na", "Na", "Na", "Na", "Na", "Na", "Na", "F", "F", "F", "F", "F", "F", "F", "Na", "Na", "Na", "Na", "Na", "Na", "Na", "Cd", "Cd", "Cd", "Cd", "Cd", "Cd", "Cd", "Cd", "Cd", "Cd", "Cd", "Cd", "Cd", "Cd", "Cd", "Cd", "Cd", "Cd", "Cd", "Cd", "Cd", "Cd", "Cd", "Cd", "Cd", "Cd", "Cd", "Cd", "Cd", "Cd", "Cd", "Cd", "Cd", "Cd", "Cd", "Cd", "Cd", "Cd", "Cd", "Cd", "Cd", "Cd", "Cd", "Cd", "Cd", "Cd", "Cd", "Cd", "Cd", "Cd", "Cd", "Cd"], "positions_angstrom": [[-12.928, -2.288, 5.5], [-9.696, -2.288, 5.5], [-3.232, -2.288, 5.5], [-6.464, -2.288, 5.5], [-6.464, 2.282, 5.5], [-3.232, 2.282, 5.5], [-9.696, -6.859, 5.5], [-12.927, -4.574, 5.534], [-9.695, -4.574, 5.534], [-9.695, -0.003, 5.534], [-6.463, -4.574, 5.534], [-6.463, -0.003, 5.534], [-3.231, -0.003, 5.534], [-6.463, 4.568, 5.534], [-11.311, -4.573, 7.065], [-8.079, -4.573, 7.065], [-8.079, -0.002, 7.065], [-11.311, -0.002, 7.065], [-4.847, -0.002, 7.065], [-1.615, -0.002, 7.065], [-14.543, -4.573, 7.065], [-11.312, -2.288, 7.053], [-8.08, -2.288, 7.053], [-8.08, 2.283, 7.053], [-4.848, -2.288, 7.053], [-4.848, 2.283, 7.053], [-11.312, -6.858, 7.053], [-8.08, -6.858, 7.053], [-12.928, -2.285, 8.72], [-9.696, -2.285, 8.72], [-3.232, -2.285, 8.72], [-6.464, -2.285, 8.72], [-6.464, 2.285, 8.72], [-3.232, 2.285, 8.72], [-9.696, -6.856, 8.72], [-12.928, -4.571, 8.72], [-9.696, -4.571, 8.72], [-9.696, -0.0, 8.72], [-6.464, -4.571, 8.72], [-6.464, -0.0, 8.72], [-3.232, -0.0, 8.72], [0.0, 0.0, 8.72], [-11.295, -4.566, 10.376], [-8.072, -4.567, 10.383], [-8.099, -0.002, 10.38], [-4.855, -4.57, 10.384], [-4.866, -0.001, 10.375], [-1.619, 0.001, 10.352], [-14.53, -4.569, 10.366], [-11.308, -2.284, 10.321], [-8.086, -2.284, 10.322], [-8.091, 2.291, 10.307], [-4.859, -2.282, 10.316], [-4.851, 2.286, 10.296], [-11.304, -6.86, 10.304], [-8.071, -6.859, 10.315], [-12.908, -2.292, 12.029], [-9.697, -2.284, 12.048], [-3.266, -2.274, 12.009], [-6.484, -2.272, 12.039], [-6.48, 2.289, 11.97], [-3.222, 2.285, 11.964], [-9.669, -6.86, 11.996], [-12.898, -4.584, 11.994], [-9.678, -4.586, 12.006], [-9.72, 0.016, 12.011], [-6.467, -4.571, 12.012], [-6.504, 0.021, 11.998], [-3.252, 0.009, 11.983], [0.008, -0.002, 11.98], [-11.262, -4.637, 13.629], [-8.067, -4.6, 13.638], [-8.136, 0.066, 13.635], [-4.874, -4.55, 13.641], [-4.928, 0.068, 13.62], [-1.631, 0.008, 13.523], [-14.488, -4.612, 13.59], [-11.314, -2.314, 13.56], [-8.084, -2.263, 13.565], [-8.086, 2.376, 13.499], [-4.857, -2.223, 13.541], [-4.848, 2.312, 13.436], [-11.308, -6.936, 13.48], [-8.076, -6.933, 13.531], [-19.726, -6.419, 16.698], [-22.796, -6.712, 16.74], [-15.847, -2.874, 16.67], [-18.738, -3.37, 16.553], [-21.533, -4.065, 16.058], [-24.515, -4.31, 16.057], [-11.408, 0.048, 16.048], [-14.494, -0.154, 16.039], [-17.539, -0.379, 16.048], [-20.478, -0.705, 16.186], [-16.782, -6.039, 16.612], [-16.189, 2.23, 16.729], [-12.81, -2.541, 16.731], [-18.462, -5.263, 19.26], [-21.43, -5.615, 19.267], [-14.305, -2.075, 19.32], [-17.309, -2.419, 19.29], [-20.278, -2.788, 19.181], [-23.204, -3.202, 19.228], [-19.711, -8.13, 19.264], [-13.014, 0.667, 19.246], [-16.022, 0.328, 19.18], [-19.008, 0.002, 19.172], [-15.501, -4.907, 19.226], [-24.428, -5.973, 19.278], [-11.282, -1.741, 19.304], [-19.929, -6.315, 21.975], [-22.912, -6.666, 21.975], [-15.703, -3.151, 21.975], [-18.686, -3.502, 21.975], [-21.67, -3.854, 21.975], [-24.653, -4.205, 21.975], [-11.476, 0.014, 21.975], [-14.46, -0.338, 21.975], [-17.443, -0.69, 21.975], [-20.426, -1.041, 21.975], [-16.946, -5.963, 21.975], [-16.2, 2.123, 21.975], [-12.72, -2.799, 21.975], [-18.52, -5.26, 24.76], [-21.504, -5.612, 24.76], [-14.294, -2.096, 24.76], [-17.277, -2.448, 24.76], [-20.261, -2.799, 24.76], [-23.244, -3.151, 24.76], [-19.764, -8.073, 24.76], [-13.051, 0.717, 24.76], [-16.034, 0.365, 24.76], [-19.018, 0.014, 24.76], [-15.537, -4.909, 24.76], [-24.487, -5.963, 24.76], [-11.311, -1.744, 24.76]]}, "structure_relaxed_by_DFT": {"cell_angstrom": [[-6.464, 4.571, 0.0], [-9.696, -9.141, 0.0], [0.0, 0.0, 30.26]], "elements": ["F", "F", "F", "F", "F", "F", "F", "Na", "Na", "Na", "Na", "Na", "Na", "Na", "F", "F", "F", "F", "F", "F", "F", "Na", "Na", "Na", "Na", "Na", "Na", "Na", "F", "F", "F", "F", "F", "F", "F", "Na", "Na", "Na", "Na", "Na", "Na", "Na", "F", "F", "F", "F", "F", "F", "F", "Na", "Na", "Na", "Na", "Na", "Na", "Na", "F", "F", "F", "F", "F", "F", "F", "Na", "Na", "Na", "Na", "Na", "Na", "Na", "F", "F", "F", "F", "F", "F", "F", "Na", "Na", "Na", "Na", "Na", "Na", "Na", "Cd", "Cd", "Cd", "Cd", "Cd", "Cd", "Cd", "Cd", "Cd", "Cd", "Cd", "Cd", "Cd", "Cd", "Cd", "Cd", "Cd", "Cd", "Cd", "Cd", "Cd", "Cd", "Cd", "Cd", "Cd", "Cd", "Cd", "Cd", "Cd", "Cd", "Cd", "Cd", "Cd", "Cd", "Cd", "Cd", "Cd", "Cd", "Cd", "Cd", "Cd", "Cd", "Cd", "Cd", "Cd", "Cd", "Cd", "Cd", "Cd", "Cd", "Cd", "Cd"], "positions_angstrom": [[-12.928, -2.288, 5.5], [-9.696, -2.288, 5.5], [-3.232, -2.288, 5.5], [-6.464, -2.288, 5.5], [-6.464, 2.282, 5.5], [-3.232, 2.282, 5.5], [-9.696, -6.859, 5.5], [-12.927, -4.574, 5.534], [-9.695, -4.574, 5.534], [-9.695, -0.003, 5.534], [-6.463, -4.574, 5.534], [-6.463, -0.003, 5.534], [-3.231, -0.003, 5.534], [-6.463, 4.568, 5.534], [-11.311, -4.573, 7.065], [-8.079, -4.573, 7.065], [-8.079, -0.002, 7.065], [-11.311, -0.002, 7.065], [-4.847, -0.002, 7.065], [-1.615, -0.002, 7.065], [-14.543, -4.573, 7.065], [-11.312, -2.288, 7.053], [-8.08, -2.288, 7.053], [-8.08, 2.283, 7.053], [-4.848, -2.288, 7.053], [-4.848, 2.283, 7.053], [-11.312, -6.858, 7.053], [-8.08, -6.858, 7.053], [-12.928, -2.285, 8.72], [-9.696, -2.285, 8.72], [-3.232, -2.285, 8.72], [-6.464, -2.285, 8.72], [-6.464, 2.285, 8.72], [-3.232, 2.285, 8.72], [-9.696, -6.856, 8.72], [-12.928, -4.571, 8.72], [-9.696, -4.571, 8.72], [-9.696, 0.0, 8.72], [-6.464, -4.571, 8.72], [-6.464, 0.0, 8.72], [-3.232, 0.0, 8.72], [0.0, 0.0, 8.72], [-11.296, -4.567, 10.337], [-8.072, -4.568, 10.345], [-8.1, -0.003, 10.344], [-4.855, -4.571, 10.345], [-4.869, -0.004, 10.335], [-1.626, -0.001, 10.313], [-14.533, -4.57, 10.318], [-11.307, -2.286, 10.322], [-8.085, -2.285, 10.327], [-8.096, 2.291, 10.313], [-4.862, -2.284, 10.32], [-4.854, 2.287, 10.303], [-11.308, -6.861, 10.305], [-8.069, -6.861, 10.316], [-12.902, -2.294, 11.975], [-9.698, -2.292, 11.996], [-3.274, -2.278, 11.965], [-6.486, -2.276, 11.992], [-6.487, 2.285, 11.928], [-3.231, 2.284, 11.922], [-9.676, -6.86, 11.938], [-12.898, -4.586, 11.964], [-9.678, -4.59, 11.982], [-9.724, 0.01, 11.989], [-6.464, -4.575, 11.99], [-6.503, 0.019, 11.979], [-3.269, 0.011, 11.964], [0.0, -0.004, 11.943], [-11.267, -4.65, 13.555], [-8.066, -4.609, 13.56], [-8.134, 0.051, 13.559], [-4.869, -4.562, 13.568], [-4.92, 0.076, 13.544], [-1.636, 0.001, 13.437], [-14.516, -4.595, 13.46], [-11.313, -2.338, 13.538], [-8.092, -2.274, 13.545], [-8.098, 2.362, 13.472], [-4.869, -2.212, 13.529], [-4.857, 2.333, 13.437], [-11.308, -6.936, 13.45], [-8.075, -6.937, 13.492], [-19.752, -6.368, 16.541], [-22.802, -6.682, 16.562], [-15.754, -3.001, 16.499], [-18.668, -3.478, 16.414], [-21.564, -3.974, 16.08], [-24.546, -4.265, 16.015], [-11.413, 0.053, 16.006], [-14.455, -0.203, 16.01], [-17.456, -0.479, 16.036], [-20.374, -0.9, 16.32], [-16.789, -5.987, 16.47], [-16.173, 2.205, 16.564], [-12.762, -2.646, 16.55], [-18.448, -5.255, 19.076], [-21.432, -5.596, 19.067], [-14.272, -2.062, 19.102], [-17.257, -2.417, 19.088], [-20.227, -2.794, 19.058], [-23.189, -3.174, 19.062], [-19.708, -8.102, 19.076], [-13.001, 0.696, 19.066], [-15.986, 0.358, 19.036], [-18.958, 0.025, 19.043], [-15.473, -4.896, 19.057], [-24.424, -5.943, 19.077], [-11.268, -1.716, 19.094], [-19.897, -6.291, 21.659], [-22.88, -6.643, 21.659], [-15.67, -3.127, 21.659], [-18.654, -3.478, 21.659], [-21.637, -3.83, 21.659], [-24.62, -4.182, 21.659], [-11.444, 0.038, 21.659], [-14.427, -0.314, 21.659], [-17.41, -0.666, 21.659], [-20.394, -1.017, 21.659], [-16.913, -5.94, 21.659], [-16.167, 2.147, 21.659], [-12.687, -2.775, 21.659], [-18.488, -5.236, 24.444], [-21.471, -5.588, 24.444], [-14.261, -2.072, 24.444], [-17.245, -2.424, 24.444], [-20.228, -2.775, 24.444], [-23.211, -3.127, 24.444], [-19.731, -8.049, 24.444], [-13.018, 0.741, 24.444], [-16.002, 0.389, 24.444], [-18.985, 0.038, 24.444], [-15.504, -4.885, 24.444], [-24.454, -5.94, 24.444], [-11.278, -1.72, 24.444]]}, "run_times": ["search of a film's placings with PET-MAD (136 atoms): 65 s on 16 vCPUs (Intel Xeon).", "r²SCAN+rVV10 relaxation of a slab, 5 runs (52 to 136 atoms): 36 to 642 s each on 16 vCPUs (AMD EPYC, Intel Xeon).", "r²SCAN+rVV10 levels of a slab (136 atoms): 133 s on 16 vCPUs (AMD EPYC)."]}